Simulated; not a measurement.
{"formula": "BaCuIn4", "space_group": "Pmma", "property": "plasma frequency and Fermi velocity", "method": {"name": "r²SCAN", "program": "The DFT code and BoltzTraP2 26.3.1", "known_error": "In our tests on 28 metals, its plasma frequencies missed the measured ones by 13% in the median and were mostly too high, most of all in the magnets Fe and FeSn, at 1.7 and 2.6 times the measured."}, "notes": ["BoltzTraP2 interpolated the bands from 756 irreducible k-points. The sums over the Fermi surface are at 300 K, without spin–orbit coupling. The plasma frequency is Drude's, unscreened. All electrons are taken to have one mean free path λ, which isn't calculated. Correlations that make electrons heavier are left out."], "values": {"plasma_frequency_eV": 4.16, "rms_fermi_velocity_1e5_m_per_s": 7.44, "resistivity_times_mean_free_path_1e-16_ohm_m2": 22.5, "lowest_plasma_frequency_eV": 2.79, "highest_plasma_frequency_eV": 4.92, "resistivity_times_mean_free_path_along_best_axis_1e-16_ohm_m2": 17.1, "resistivity_times_mean_free_path_along_worst_axis_1e-16_ohm_m2": 42.8}, "structure": {"cell": {"a": 8.563, "b": 4.405, "c": 8.472}, "sites": [["Ba", "2e", 0.25, 0, 0.4042], ["Cu", "2e", 0.25, 0, 0.825], ["In", "2a", 0, 0, 0], ["In", "2f", 0.25, 0.5, 0.0646], ["In", "4j", 0.0717, 0.5, 0.722]], "relaxed_in": "r²SCAN", "starting_structure": "a calculated one from the Alexandria database"}, "ground_state": {"method": "r²SCAN", "program": "dft", "energy_above_hull_meV_per_atom": 111, "magnetic_order": "none"}, "notes_on_the_results": {"notes": ["The plasma frequency is 4.92 eV along a, 4.46 along b and 2.79 along c, with a root mean square of 4.16. On their own k-mesh, these sums have 0.32 states per eV and atom at the Fermi level.", "The resistivity times λ is 17.1 × 10⁻¹⁶ Ω m² along a, 19.4 along b and 42.8 along c, with a harmonic mean of 22.5.", "The remaining notes are on the crystal's structure and ground state.", "Another structure of this formula, one from Alexandria in space group Cmcm, lies 33 meV per atom below the crystal."]}, "run_times": {"this_property": ["r²SCAN single point with band energies, 7 runs (12 atoms, 160 k-points): from 14 s (bands at 52 k-points) to 41 s (bands at 756 k-points) on 16 vCPUs (Intel Xeon), summing to 3.3 min.", "BoltzTraP2, band interpolation and Boltzmann transport, 4 runs (12 atoms, 8 bands): from 4 s (52 irreducible k-points) to 9 s (756 irreducible k-points) on 4 vCPUs (AMD EPYC), summing to 30 s.", "Together these used 55 vCPU-minutes."]}}